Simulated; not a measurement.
{"formula": "GaSb", "space_group": "F-43m", "property": "point defect", "of": {"defect": "Te on Sb's site"}, "method": {"name": "r²SCAN+rVV10 supercell at one k-point, searched from several starting structures in PBEsol, corrected for its size, and set against HSE06's band edges, with the energies of the states that are stable or nearly so from a larger supercell of 128 atoms", "program": "VASP 6.6.1, with our DFT code for the band edges and the permittivity, and pydefect 0.10.1 for the correction", "known_error": "Twenty donors' levels were 0.15 eV from measured ones on average, but the seven deeper than 0.1 eV were 0.4 off and the worst 1.4; formation energies were 0.5 eV off for Schottky and Frenkel pairs, nearly all in halides, and a like calculation of neutral oxygen vacancies was 0.8 eV off; those tests had no larger supercell."}, "notes": ["A DX centre isn't ruled out, since the search has missed that deep state of charge −1 in other such donors. Only the nearest neighbours are listed, so longer bonds may be left out.", "The remaining notes are on the crystal's structure and ground state.", "Without spin–orbit coupling, a narrow gap in r²SCAN+rVV10 of a compound of Sb, Te, Hg or Tl can be too wide as well as too narrow.", "With spin–orbit coupling a gap in r²SCAN+rVV10 is usually too narrow, so it needn't be nearer the real one than the gap without."], "values": {"host_band_gap_eV": 0.87, "stable_charges": [1, 0], "further_charges_may_be_stable": true, "transition_levels": [{"charges": "+1/0", "above_valence_band_eV": 0.87, "below_conduction_band_eV": 0.0, "kind": "shallow donor"}], "formation_energy_with_fermi_level_at_valence_band_top_eV": {"+1": 0.14, "0": 1.01, "-1": 2.59}, "formation_energy_with_fermi_level_in_mid_gap_eV": 0.58, "growth_for_these_energies": {"favours_the_defect": "most", "chemical_potentials_from_elements_at_0_K_eV": {"Te": -0.42, "Sb": 0.0}, "in_equilibrium_with": ["solid GaTe from the Materials Project"]}}, "structure": {"cell": {"a": 6.104}, "sites": [["Ga", "4a", 0, 0, 0], ["Sb", "4c", 0.25, 0.25, 0.25]], "relaxed_in": "r²SCAN+rVV10", "starting_structure": "a calculated one from the Materials Project"}, "ground_state": {"method": "r²SCAN+rVV10", "program": "our DFT code", "energy_above_hull_meV_per_atom": 0, "magnetic_order": "none"}, "notes_on_the_results": {"notes": ["Charges from +1 to −1 were calculated, in a supercell of 54 atoms whose images lie 12.9 Å apart. There, at one mean-value k-point, away from Γ, VASP relaxed nine defect structures with PBEsol, and then, with r²SCAN+rVV10, the best at each charge that the defect held. A relaxation stops, often at its first step in the second functional, once it is predicted to gain under 4 meV more in the first or 8 meV in the second, and that gain is counted. One that runs out of steps may have up to 50 meV left. The size correction (after Kumagai and Oba) uses a static permittivity of 16.2. Across a direct gap of only 0.52 eV that permittivity may be too large, and so the correction too small.", "Aligned by the mean electrostatic potential, HSE06's valence-band top lies 0.14 eV below r²SCAN+rVV10's, and its conduction-band bottom 0.23 eV above r²SCAN+rVV10's, whose gap is 0.50 eV with the supercell's settings. These values leave out spin–orbit coupling, which narrows the ground state's gap by 0.22 eV. Unless it is said below, a deep level stays put while those edges move, so its depth changes by that edge's shift.", "With r²SCAN+rVV10, VASP also relaxed the states that are stable or nearly so in a larger supercell, of 128 atoms whose images lie 17.3 Å apart, and corrected them likewise. That changed their energies by 0.00 eV at +1. The results include those changes, while the structures and any other state's energy are the first cell's. Counting from the valence-band top, the first cell alone gave (+1/0) shallow, under 0.01 eV from the conduction-band bottom by a hydrogen-like model.", "The level (+1/0) is shallow: no deeper state of its electron was found by a search that began in PBEsol, and a hydrogen-like model with a calculated band mass of 0.056 free-electron masses binds it by under 0.01 eV. No negative state was found to be stable in the gap (though the crossing (+1/−1) lies only 0.35 eV inside the conduction band).", "At a charge of +1, it has 4 Ga at 2.73 to 2.76 Å, where Sb had 4 Ga at 2.64 Å.", "At a charge of −1 it or the atoms near it can rearrange, but the best such structure that was found misses being stable by 0.71 eV where it comes nearest: it has 4 Ga at 2.67 to 2.81 Å, where Sb had 4 Ga at 2.64 Å, and lies 0.6 Å off the site."]}, "run_times": {"this_property": ["Our DFT code, r²SCAN single point, 2 runs (2 atoms): 3 s (6×6×6 k-mesh) and 4 s (9×9×9 k-mesh) on 4 vCPUs (AMD EPYC).", "Our DFT code, r²SCAN single point with band energies, 3 runs (2 atoms, 7×7×7 k-mesh): from 3 s (bands at 9 k-points) to 5 s (bands at 83 k-points) on 4 vCPUs (AMD EPYC), summing to 12 s.", "Our DFT code, HSE06 single point with band energies (2 atoms, 7×7×7 k-mesh, bands at 3 k-points): 19 s on 16 vCPUs (AMD EPYC).", "Our DFT code, r²SCAN DFPT Γ-point phonons, permittivity and Born charges with their ground state (2 atoms, 9×9×9 k-mesh, 9×9×9 k-mesh for the density and further k-points of its own for the field's response): 13 s on 4 vCPUs (AMD EPYC).", "pydefect, finite-size charge corrections, 9 runs: 2 s each on 4 vCPUs (AMD EPYC), summing to 18 s.", "Its runs, timed or not, include those on the perfect crystal, and any on an element, but not those behind its hull of competing phases."]}}